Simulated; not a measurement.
{"formula": "Cu3P4S3Br3", "space_group": "Pnma", "property": "point defect", "of": {"defect": "F on Br's site", "site": ["Br", "8d", 0.1959, 0.0488, 0.836]}, "method": {"name": "r²SCAN supercell at one k-point, searched from several starting structures in PBEsol, corrected for its size, and set against HSE06's band edges", "program": "VASP 6.6.1, with our DFT code for the band edges and the permittivity, and pydefect 0.10.1 for the correction"}, "notes": ["The remaining notes are on the crystal's structure and ground state.", "r²SCAN binds monovalent Cu in halides too weakly against divalent Cu and the metal, by 0.3 to 0.5 eV for each Cu atom in our tests against measurement. So it makes the real CuCl, CuBr and CuI unstable, and halides with less Cu too stable.", "r²SCAN puts Cu's and Ag's filled d levels too high, so such a compound's gap is typically 0.6 to 1.1 eV too narrow, and can close."], "caution": "Some of these results are doubtful; see the notes after them.", "structure": {"cell": {"a": 18.899, "b": 9.852, "c": 6.611}, "sites": [["Cu", "4c", 0.1335, 0.25, -0.0224], ["Cu", "8d", 0.1843, 0.0172, 0.4688], ["P", "4c", 0.0232, 0.25, 0.8982], ["P", "4c", 0.3508, 0.25, 0.5622], ["P", "8d", 0.1147, 0.6345, 0.3373], ["S", "4c", 0.4415, 0.25, 0.3818], ["S", "8d", 0.0086, 0.5856, 0.2837], ["Br", "4c", 0.1566, 0.25, 0.3414], ["Br", "8d", 0.1959, 0.0488, 0.836]], "relaxed_in": "r²SCAN", "starting_structure": "a calculated one from the Materials Project"}, "values": {"host_band_gap_eV": 2.71, "stable_charges": [0], "transition_levels": [], "formation_energy_with_fermi_level_at_valence_band_top_eV": {"0": 1.53, "-1": 4.35}, "formation_energy_with_fermi_level_in_mid_gap_eV": 1.53, "growth_for_these_energies": {"chemical_potentials_from_elements_at_0_K_eV": {"F": -3.33, "Br": -0.54}, "in_equilibrium_with": ["the phases into which the crystal would decompose, in its place", "solid Cu₃Br₄ from OQMD", "solid Cu₂P₇ from the Materials Project", "solid Cu₃PS₄ from the Materials Project", "solid Cu₇P₁₂S₉Br₇ from OQMD", "solid PF₅ from the Materials Project"]}}, "ground_state": {"method": "r²SCAN", "program": "our DFT code", "energy_above_hull_meV_per_atom": 14, "magnetic_order": "none"}, "notes_on_the_results": {"notes": ["Charges from +2 to −2 were calculated, in a supercell of 104 atoms whose images lie 11.9 Å apart. There, at one mean-value k-point, away from Γ, VASP relaxed 16 defect structures with PBEsol, and then, with r²SCAN, the best at each charge that the defect held. A relaxation stops, often at its first step in the second functional, once it is predicted to gain under 4 meV more in the first or 8 meV in the second, and that gain is counted. One that runs out of steps may have up to 50 meV left. The size correction (after Kumagai and Oba) uses a static permittivity of 5.8 to 7.4 by axis. Of two sites it is on the one that is lowest at a charge of 0, by 0.08 eV in PBEsol. Its other charges were started only there, and on another site its levels may differ.", "Aligned by the mean electrostatic potential, HSE06's valence-band top lies 0.71 eV below r²SCAN's, and its conduction-band bottom 0.26 eV above r²SCAN's, whose gap is 1.73 eV with the supercell's settings. Unless it is said below, a deep level stays put while those edges move, so its depth changes by that edge's shift.", "The defect is neutral at every Fermi level, with no level in the gap. No negative state was found to be stable in the gap (though the crossing (0/−1) lies only 0.11 eV inside the conduction band).", "At a charge of 0, it has 3 Cu at 2.07 to 2.21 Å, where Br had 3 Cu at 2.46 to 2.51 Å, and lies 0.3 Å off the site.", "By these energies the crystal can't form from Br₂ at 1000 K and 1 bar (−1.08 eV for Br), so, of the growths that its competing phases allow, the one that needs the least of that gas is taken, whether or not it is the best. These energies put the crystal 14 meV per atom above its competing phases of other formulas, which is within the functional's error, so it is taken as level with them, which narrows the chemical potentials' range or fixes them.", "At a charge of −1, where it isn't stable, the last carriers may be the band's own, which only so small a cell holds near the defect. An electron that might trap itself beside it wasn't sought. Only the nearest neighbours are listed, so longer bonds may be left out. HSE06 often makes so wide a gap too narrow, by a few tenths of an eV or, in the widest, by over 2 eV, so levels may lie further from one edge or both than is given, and one just inside the true gap may be missed. The edges' error also passes into the formation energies of charged states, and of those with a shallow or localised carrier."], "on_the_method": {"known_error": "This sort of defect wasn't checked systematically, but donors' levels deeper than 0.1 eV were 0.4 eV from measured ones on average, and anion vacancies' 0.6 eV; formation energies were 0.5 eV off for Schottky and Frenkel pairs, nearly all in halides, and a like calculation of neutral oxygen vacancies was 0.8 eV off."}}, "run_times": {"this_property": ["Our DFT code, r²SCAN single point (52 atoms, 8 k-points): 27 s on 4 vCPUs (AMD EPYC).", "Our DFT code, HSE06 single point with band energies (52 atoms, 4 k-points, bands at 1 k-point): 3.5 min on 32 vCPUs (AMD EPYC).", "Our DFT code, r²SCAN single point with band energies (52 atoms, 30 k-points, bands at 4 k-points): 26 s on 16 vCPUs (AMD EPYC).", "Our DFT code, r²SCAN DFPT Γ-point phonons, permittivity and Born charges with their ground state (52 atoms, 12 k-points, further k-points of its own for the field's response): 5.8 min on 16 vCPUs (AMD EPYC).", "pydefect, finite-size charge corrections, 13 runs: 2 to 3 s each on 4 vCPUs, summing to 27 s.", "Its runs, timed or not, include those on the perfect crystal, and any on an element, but not those behind its hull of competing phases."]}}